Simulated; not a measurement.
{"formula": "CeNiAsO", "space_group": "P4/nmm", "property": "a calculation that gave no result", "of": {"calculation": "magnetocrystalline anisotropy", "settings": {"functional": "r2SCAN", "self-consistent": false}}, "method": {"name": "magnetocrystalline anisotropy, for the crystal as relaxed in r²SCAN", "program": "dft"}, "notes": ["The remaining notes are on the crystal's structure and ground state.", "r²SCAN leaves the 4f electron of trivalent Ce at the Fermi level, which can make an insulator a metal. A partly filled 4f shell has several states in r²SCAN, and a calculation can end in one that is up to 0.1 eV per atom above the lowest.", "r²SCAN can give a metal moments that are too large, or that the real one lacks, and can choose the wrong order."], "caution": "The crystal's structure or ground state is in some doubt; see the notes after the results.", "structure": {"origin_choice": 2, "cell": {"a": 4.005, "c": 8.124}, "sites": [["Ce", "2c", 0.25, 0.25, 0.3502], ["Ni", "2a", 0.75, 0.25, 0], ["As", "2c", 0.25, 0.25, 0.8533], ["O", "2b", 0.75, 0.25, 0.5]], "relaxed_in": "r²SCAN", "starting_structure": "a calculated one from the Materials Project"}, "ground_state": {"method": "r²SCAN", "program": "dft", "energy_above_hull_meV_per_atom": 0, "magnetic_order": "antiferromagnetic"}, "notes_on_the_results": {"notes": ["The anisotropy is not settled, since the spins' response to spin–orbit coupling could not be solved.", "The remaining notes are on the crystal's structure and ground state.", "In its magnetic order, a distortion strains the crystal by up to 0.3%, which is averaged out in the structure that is given."]}, "run_times": {"this_calculation": ["r²SCAN single point with force-theorem magnetic anisotropy, stopped by an error (16 atoms, 180 k-points, spin-polarised): 2.0 min on 16 vCPUs (AMD EPYC)."]}}